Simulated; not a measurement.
{"formula": "Ti3NbSn2N2", "space_group": "P3m1", "property": "Mössbauer parameters", "of": {"nucleus": "119Sn"}, "method": {"name": "r²SCAN", "program": "dft", "known_error": "In our tests its isomer shifts missed 27 measured ones by 0.12 mm/s on average, and its splittings were typically a quarter off, and too large for tin(II)."}, "notes": ["The parameters are for atoms at rest. Velocities are for the γ ray of 23.87 keV. The splitting has the sign of eQVzz, for the excited level's tabulated quadrupole moment Q of −132 mb (Stone, IAEA, INDC(NDS)-0833, 2021). A site's number counts its element's sites in the structure's order.", "The isomer shift is against CaSnO₃ or SnO₂, from the density at the nucleus by a straight line that is fitted to the measured shifts of 27 sites. How well it ranks similar crystals hasn't been tested.", "Spin–orbit coupling is left out, which can move the gradients at and beside Sn. In our tests it moved some heavy elements' by next to nothing, and Bi's in Bi₂Se₃ by over half."], "values": {"sites": {"Sn1": {"isomer_shift_mm_per_s": 1.98, "quadrupole_splitting_mm_per_s": 2.25, "Vzz_1e21_V_per_m2": -27.2, "asymmetry": 0, "Vzz_axis": "along c"}, "Sn2": {"isomer_shift_mm_per_s": 2.03, "quadrupole_splitting_mm_per_s": 2.29, "Vzz_1e21_V_per_m2": -27.6, "asymmetry": 0, "Vzz_axis": "along c"}}, "mean_isomer_shift_mm_per_s": 2.0}, "structure": {"cell": {"a": 3.177, "c": 13.493}, "sites": [["Ti", "1a", 0, 0, 0], ["Ti", "1a", 0, 0, 0.3415], ["Ti", "1b", "1/3", "2/3", 0.495], ["Nb", "1b", "1/3", "2/3", 0.8377], ["Sn", "1a", 0, 0, 0.6655], ["Sn", "1b", "1/3", "2/3", 0.171], ["N", "1c", "2/3", "1/3", 0.4181], ["N", "1c", "2/3", "1/3", 0.9284]], "relaxed_in": "r²SCAN", "starting_structure": "a calculated one from the Open Quantum Materials Database"}, "ground_state": {"method": "r²SCAN", "program": "dft", "energy_above_hull_meV_per_atom": 76, "magnetic_order": "none"}, "notes_on_the_results": {"notes": ["By Löwdin's projections, Sn1's valence shell holds 1.39 s and 2.86 p electrons, of which the p orbital along the axis of Vzz holds 1.21 electrons, and the two across it 0.83 each on average; Sn2's valence shell holds 1.45 s and 2.96 p electrons, of which the p orbital along the axis of Vzz holds 1.26 electrons, and the two across it 0.85 each on average. These counts move charge from anions to cations, so they compare only between sites with like neighbours, and to about 0.03 electron. In our tests such counts followed large changes of a gradient, but not always those of about 10%. In a few test crystals an s electron was worth about +3.6 mm/s of shift, and a p electron −0.4."]}, "run_times": {"this_property": ["r²SCAN single point with electric field gradients, 2 runs (8 atoms): 8 s (2,000 k-points) and 15 s (3,528 k-points) on 16 vCPUs (AMD EPYC).", "r²SCAN single point (8 atoms, 972 k-points): 42 s on 4 vCPUs (Intel Xeon).", "Together these used 8.9 vCPU-minutes."]}}